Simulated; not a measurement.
{"formula": "Ge4SeS3", "space_group": "P-1", "property": "a dopant's or impurity's charge states, levels and formation energy", "of": {"defect": "Ba on Ge's site", "site": ["Ge", "2i", 0.3783, 0.2491, 0.8775]}, "series": ["Guests on Ge's site in Ge4SeS3 (P-1)", "Ba on Ge's site in different crystals"], "results": {"r²SCAN+rVV10": {"method": {"name": "r²SCAN+rVV10 supercell at one k-point, searched from several starting structures in PBEsol, corrected for its size, and set against HSE06's band edges, with the energies of the states that are stable or nearly so from a larger supercell of 144 atoms at four k-points", "program": "VASP 6.6.1 for the supercells and the alignment of the band edges, and our DFT code for the host's permittivities, gap in HSE06 and competing phases, with our own scripts for the search, the relaxations and the size correction", "known_error": "As it's run here, against 16 measured levels of s and p elements on a site (12 in Si or Ge), this method was 0.09 eV off on average, or 7% of the gap (34% at worst), where guessing mid-gap is 31% off. That passed our mark. It gave no value for 2 more. The tests of the method as it's run here weren't blind: the calculation, and our rules for which values count, were refined after results on those cases had been seen, though nothing was fitted to them. Formation energies were checked only for 8 interstitial 3d metals in Si, and were 0.43 eV (16%) from measured ones on average, and mostly too low.", "formation_energies": "They are VASP's, all lowered by 0.02 eV, which is our DFT code's difference from it on single points at a charge of 0, each with its own elements. That is because VASP's PAW files here are lighter."}, "values": {"host_band_gap_in_HSE06_eV": 1.62, "stable_charges": [0], "transition_levels": [], "formation_energy_with_fermi_level_at_valence_band_top_eV": {"0": 1.04}, "formation_energy_with_fermi_level_in_mid_gap_eV": 1.04, "growth_for_these_energies": {"favours_the_defect": "most", "chemical_potentials_from_elements_at_0_K_eV": {"Ba": -5.01, "Ge": 0.0}, "in_equilibrium_with": ["the phases into which the crystal would decompose, in its place", "elemental Ge", "solid GeS₂ from the Materials Project", "solid BaGe₂S₅ from the Materials Project"]}}, "bader_charges": {"method": "Bader's partition of r²SCAN+rVV10's density in our DFT code, on VASP's structures and spins, in units of e. They are usually much smaller than formal charges.", "by_the_cell's_charge": {"0": {"guest": 1.42, "atom_that_it_replaces": 0.86, "nearest_neighbours": [{"element": "Ge", "count": 2, "mean_charge": 0.76, "in_the_perfect_crystal": 0.83}, {"element": "S", "count": 7, "mean_charge": -0.93, "in_the_perfect_crystal": -0.86}]}}}, "second_code": {"method": "Our DFT code repeated the stable states in r²SCAN+rVV10 as single points on VASP's structures and spins, with its own PAW files and its own energies of the elements. It then searched each for a lower electronic state, with the spin free and the atoms held. The structures, the band edges, any change in a larger supercell and any hydrogen-like estimate are taken from the first calculation, so those aren't checked.", "formation_energy_from_the_elements_in_mid_gap": {"VASP_eV": -3.95, "dft_eV": -3.97, "difference_as_percent": -0.4}, "search_by_charge": {"0": "It found no state more than 0.05 eV lower."}}}, "HSE06": {"method": {"name": "HSE06 supercell at one k-point, with the atoms relaxed from where r²SCAN+rVV10 left them after a search in PBEsol, and corrected for its size, with r²SCAN+rVV10's changes of energy in a larger supercell of 144 atoms at four k-points", "program": "Our DFT code, after the semilocal runs in VASP 6.6.1, with our own scripts for the search, the relaxations and the size correction", "known_error": "As it's run here, against 18 measured levels of s and p elements on a site (13 in Si or Ge), this method was 0.08 eV off on average, or 9% of the gap (36% at worst), and mostly too high, where guessing mid-gap is 32% off. That passed our mark. The tests of the method as it's run here weren't blind: the calculation, and our rules for which values count, were refined after results on those cases had been seen, though nothing was fitted to them."}, "values": {"host_band_gap_eV": 1.64, "stable_charges": [0], "transition_levels": []}}, "DD-RSH-CAM": {"method": {"name": "DD-RSH-CAM supercell at one k-point, with the atoms relaxed from where r²SCAN+rVV10 left them after a search in PBEsol, and corrected for its size, with r²SCAN+rVV10's changes of energy in a larger supercell of 144 atoms at four k-points", "program": "Our DFT code, after the semilocal runs in VASP 6.6.1, with our own scripts for the search, the relaxations and the size correction", "known_error": "As it's run here, against 16 measured levels of s and p elements on a site (13 in Si or Ge), this method was 0.10 eV off on average, or 10% of the gap (42% at worst), and mostly too high, where guessing mid-gap is 31% off. That passed our mark. It gave no value for 2 more. The tests of the method as it's run here weren't blind: the calculation, and our rules for which values count, were refined after results on those cases had been seen, though nothing was fitted to them."}, "values": {"host_band_gap_eV": 1.57, "stable_charges": [0], "transition_levels": []}}}, "agreement": "The functionals r²SCAN+rVV10, HSE06 and DD-RSH-CAM agree that this defect stays neutral, with no donor or acceptor level. These results aren't independent: the hybrids start from r²SCAN+rVV10's structures and spins, or from each other's, and try no other charge, and r²SCAN+rVV10 takes HSE06's band edges.", "formation_energy_from_the_elements_in_mid_gap": {"about": "The guest comes from its element at 0 K, and any atom that it replaces returns to its own, so no compound limits their chemical potentials. The Fermi level is in the middle of HSE06's gap, and each method has its own lowest charge there. The elements have r²SCAN's structures and magnetic orders in each method, but for weak moments and moves worth under 0.05 eV, and any change that r²SCAN found in a larger supercell is added in each. Unless it's noted otherwise, the r²SCAN and rev-vdW-DF2 values are VASP's, shifted by our DFT code's difference from it on single points in r²SCAN. The HSE06 value comes from the same code and supercells as its levels, with no dispersion forces. The rev-vdW-DF2 value comes from single points in VASP on r²SCAN's structures and spins, at each charge within 0.5 eV of the lowest in r²SCAN. HSE06's and rev-vdW-DF2's formation energies haven't been checked against measurements.", "r²SCAN+rVV10": {"program": "VASP, shifted towards our DFT code", "charge": 0, "energy_eV": -3.97}, "HSE06": {"program": "our DFT code", "charge": 0, "energy_eV": -3.7, "by_charge_with_fermi_level_at_valence_band_top_eV": {"0": -3.7}}, "rev-vdW-DF2": {"program": "VASP, shifted towards our DFT code", "charge": 0, "energy_eV": -3.33}, "agreement": {"on_the_sign": "they agree", "spread_eV": 0.64, "spread_as_percent_of_the_mean_size": 17}}, "explaining_quantities": {"about": "These are for the first supercell, and the charges that came out stable, except those whose energy is only an estimate. Each functional relaxes from the last one's structure, and stops once it's predicted to gain under 8 meV more (16 in r²SCAN, after its first step), so distances may be a few hundredths of an Å off its own minimum, or still the last one's. One k-point can split bonds that should be equal, by as much as 6% for a soft centre in a narrow gap, and so a splitting of that size doesn't show a real distortion. A guest's move off its site may be false too. Orbitals are Kohn–Sham ones at the supercell's one k-point, which misses the band edges, and count from that functional's own valence-band top with no correction for the cell's charge, so they aren't transition levels. The nearest atoms needn't all be bonded.", "host_band_edges_on_r²SCAN+rVV10's_structure_with_the_mean_potentials_aligned": {"r²SCAN+rVV10": {"valence_band_top_eV": 0.0, "conduction_band_bottom_eV": 1.24}, "HSE06": {"valence_band_top_eV": -0.19, "conduction_band_bottom_eV": 1.43}}, "host_static_permittivity_in_r²SCAN_principal_values": [16.8, 17.2, 20.9], "r²SCAN+rVV10": {"moments_and_shares": "within VASP's atomic spheres", "nearest_atoms_of_the_replaced_atom_Å": {"S": [2.44, 2.44, 2.45]}, "by_charge": {"0": {"nearest_atoms_Å": {"S": [3.01, 3.05, 3.06, 3.16, 3.16, 3.27, 3.52], "Ge": [3.22, 3.24, 3.72]}, "guest_off_its_site_Å": 0.5, "largest_move_of_a_host_atom_Å": 0.34, "the_cell's_moment_μB": 0, "highest_filled_orbital": {"eV": -0.22, "percent_on_the_guest": 0}, "lowest_empty_orbital": {"eV": 1.35, "percent_on_the_guest": 0}}}}, "HSE06": {"moments_and_shares": "Hirshfeld's and Voronoi's, in our DFT code", "nearest_atoms_of_the_replaced_atom_Å": {"S": [2.43, 2.44, 2.44]}, "by_charge": {"0": {"nearest_atoms_Å": {"S": [3.0, 3.06, 3.06, 3.15, 3.16, 3.28, 3.54], "Ge": [3.24, 3.26, 3.73]}, "guest_off_its_site_Å": 0.5, "largest_move_of_a_host_atom_Å": 0.35, "the_cell's_moment_μB": 0, "highest_filled_orbital": {"eV": -0.23, "percent_on_the_guest": 0}, "lowest_empty_orbital": {"eV": 1.75, "percent_on_the_guest": 0}}}}, "DD-RSH-CAM": {"moments_and_shares": "Hirshfeld's and Voronoi's, in our DFT code", "nearest_atoms_of_the_replaced_atom_Å": {"S": [2.44, 2.44, 2.45]}, "by_charge": {"0": {"nearest_atoms_Å": {"S": [3.0, 3.06, 3.06, 3.15, 3.16, 3.29, 3.55], "Ge": [3.24, 3.25, 3.73]}, "guest_off_its_site_Å": 0.49, "largest_move_of_a_host_atom_Å": 0.34, "the_cell's_moment_μB": 0, "highest_filled_orbital": {"eV": -0.23, "percent_on_the_guest": 0}, "lowest_empty_orbital": {"eV": 1.7, "percent_on_the_guest": 1}}}}}, "structure": {"host": {"relaxed_in": "r²SCAN+rVV10", "relaxed_by": "our DFT code", "cell": {"a": 5.773, "b": 5.773, "c": 11.269, "alpha": 101.96, "beta": 101.63, "gamma": 101.46}, "sites": [["Ge", "2i", 0.1141, 0.2519, 0.1172], ["Ge", "2i", 0.2436, 0.6238, 0.6297], ["Ge", "2i", 0.2426, 0.8629, 0.371], ["Ge", "2i", 0.3783, 0.2491, 0.8775], ["Se", "2i", 0.299, 0.2985, 0.3499], ["S", "2i", 0.1939, 0.2135, 0.657], ["S", "2i", 0.2077, 0.6946, 0.1495], ["S", "2i", 0.2966, 0.8087, 0.8512]], "starting_structure": "an ordered model of a disordered alloy, made by putting other elements into a structure from the Materials Project or the Crystallography Open Database and relaxing it with the learned potential PET-OMat"}, "defect_in_r²SCAN+rVV10": {"supercell_vectors_Å": [[2.353, -11.303, 0.0], [-11.546, -0.059, -0.001], [-3.515, 2.827, -10.665]], "the_16_nearest_atoms_from_the_guest_by_charge_Å": {"0": [["S", -0.23, 0.19, -3.0], ["S", 2.99, 0.2, -0.61], ["S", 0.5, -2.96, -0.58], ["S", -3.06, 0.17, -0.75], ["S", -0.77, 2.99, -0.71], ["Ge", -1.89, -1.0, 2.42], ["Ge", 0.61, 1.99, 2.49], ["S", 1.59, -1.33, 2.53], ["S", -1.82, 1.47, 2.63], ["Ge", -1.85, -3.21, -0.29], ["Ge", 2.77, 2.55, -0.29], ["Ge", -0.34, 2.56, -3.11], ["Ge", -3.13, 2.57, -0.36], ["Ge", -2.57, -0.22, -3.15], ["Ge", 0.82, -3.11, -2.94], ["Ge", 3.22, -0.14, -2.95]]}}}, "notes": {"on all the methods": ["Charges from +2 to −2 were calculated, in a supercell of 64 atoms whose images lie 11.5 Å apart. There, at one mean-value k-point, away from Γ, VASP relaxed 64 defect structures with PBEsol, and then, with r²SCAN+rVV10, the best at each charge that the defect held. A relaxation stops, often at its first step in the second functional, once it is predicted to gain under 4 meV more in the first or 8 meV in the second (16 after its first step), and that gain is counted. One that runs out of steps may have up to 50 meV left. The size correction (after Kumagai and Oba) uses a static permittivity of 17 to 21 by axis. Of the structures in PBEsol, 4 began from random distortions on the reported site, at a charge of 0. Where PBEsol left other forms near the best there, the lowest few were relaxed in r²SCAN+rVV10 too. That stage found no clearly lower state that is counted. Each of three sites of Ge had its own search through the charges. The numbers here are for the site Ge4, on which the defect costs least in r²SCAN+rVV10, to within 0.1 eV, in mid-gap. Of the four sites that Ge has, only three were calculated.", "The levels on the other sites are only for information, and are from r²SCAN+rVV10's energies in the first supercell, counted from HSE06's valence-band top. On Ge3 it costs 0.05 eV more in mid-gap, and has no level in the gap. On Ge1 it costs 0.12 eV more in mid-gap, and has no level in the gap.", "An electron that might trap itself beside it wasn't sought.", "Only the nearest neighbours are listed, so longer bonds may be left out.", "An element's sites are numbered in the order in which the structure lists them.", "Every value leaves out spin–orbit coupling, which in r²SCAN+rVV10 hardly changes the host's gap.", "The host was relaxed with its symmetry kept. On a coarser k-mesh that both codes took, VASP's gap with the supercell's PAW files differs from our DFT code's in HSE06 by +0.005 eV (+0.3%), and in DD-RSH-CAM by +0.045 eV (+2.9%). The conduction-band bottom is set by our DFT code's gap, so depths below it from VASP's cells would change by as much against VASP's own.", "DD-RSH-CAM's share of exact exchange comes from the electronic permittivity in r²SCAN, and wasn't made self-consistent. Fitted to the screening in the random-phase approximation on r²SCAN's bands, its inverse range is 1.26 Å⁻¹.", "The search can still miss a lower structure. In 91 settled defects of a random sample, twelve further random starting structures at each charge that they held lowered the least energy at some Fermi level by over 0.1 eV in 11, in r²SCAN's first supercell. The median of those falls was 0.4 eV (17% of the gap), and the largest 1.9 eV. Counting unstable charges too, 27 of 424 states fell by over 0.1 eV. This record's values include no such further random structures.", "To scale any error here, 0.1 eV is 6.2% of this crystal's gap in HSE06. The tests and other runs of ours that the methods' notes cite mostly used earlier builds of the programs."], "on r²SCAN+rVV10": ["Aligned by the mean electrostatic potential, HSE06's valence-band top lies 0.19 eV below r²SCAN+rVV10's, and its conduction-band bottom 0.19 eV above r²SCAN+rVV10's, whose gap is 1.24 eV with the supercell's settings. Unless it is said below, a deep level stays put while those edges move, so its depth changes by that edge's shift.", "With r²SCAN+rVV10, VASP also relaxed the states that are stable or nearly so in a larger supercell, of 144 atoms whose images lie 15.3 Å apart, and corrected them likewise. That changed their energies by 0.00 eV at 0. In that cell they and the perfect crystal were last relaxed with four k-points in place of one, which by itself changed their energies by up to 0.02 eV. The results include those changes, while the structures are the first cell's. Any other charge takes the change of the nearest one that was repeated. Counting from the valence-band top, the first cell alone gave no level in the gap.", "The defect is neutral at every Fermi level, with no level in the gap.", "At a charge of 0, it has 7 S at 3.01 to 3.52 Å and 2 Ge at 3.23 Å, where Ge had 4 S at 2.44 to 3.37 Å and 2 Ge at 3.36 to 3.39 Å, and lies 0.5 Å off the site.", "These energies put the crystal 27 meV per atom above its competing phases of other formulas, which is within the functional's error, so it is taken as level with them, which narrows the chemical potentials' range or fixes them.", "With the Fermi level at the valence-band top, the formation energy is 2.57 eV at a charge of +2. By these runs that charge is never stable, and in a larger cell the defect may not keep it.", "The chemical potentials rest on energies at 0 K in r²SCAN+rVV10, by our DFT code, of the elements, the host and any competing phases, each relaxed within its symmetry and searched for lower magnetic states in small cells. Those phases were picked from lists of known and predicted crystals by earlier calculations and learned potentials' estimates, so one may have been missed. Unmeasured cells that seem to be only the host with a little of the guest weren't counted."], "on HSE06": ["Our DFT code then relaxed the perfect cell and two of the defect's structures in HSE06, on the same lattice but without dispersion forces. The perfect cell's atoms moved by up to 0.02 Å, which gained 0.02 eV, and the defect's structures were given the same moves beforehand. The valence-band top and the gap of 1.64 eV are HSE06's by our DFT code for the crystal's own cell, whose atoms were relaxed likewise, but on a k-mesh and with its symmetry kept. That widened the gap by 0.02 eV.", "At each structure's end our DFT code searched for a lower electronic state, with the net spin free. The atoms were held in that search, so it can miss a state that is lower only once they have moved. For the states that count it found none more than 0.03 eV lower.", "With r²SCAN+rVV10, VASP also relaxed the states that are stable or nearly so in a larger supercell, of 144 atoms whose images lie 15.3 Å apart, and corrected them likewise. That changed their energies by 0.00 eV at 0. In that cell they and the perfect crystal were last relaxed with four k-points in place of one, which by itself changed their energies by up to 0.02 eV. HSE06 wasn't run in that cell, and its energies at those charges are given the same changes. Any other charge takes the change of the nearest one that was repeated.", "The defect is neutral at every Fermi level, with no level found in the gap. No positive state was found to be stable in the gap. No negative state was found to be stable in the gap.", "Counting from the valence-band top, the study from r²SCAN+rVV10's energies, in HSE06's gap of 1.62 eV on r²SCAN's structure, has no level in the gap.", "At a charge of 0, it has 7 S at 3.00 to 3.54 Å and 2 Ge at 3.25 Å, where Ge had 4 S at 2.43 to 3.37 Å and 2 Ge at 3.37 to 3.40 Å, and lies 0.5 Å off the site.", "The defect's own relaxation in HSE06 gained 0.02 eV at +2 and 0.01 eV at 0."], "on DD-RSH-CAM": ["Our DFT code then relaxed the perfect cell and two of the defect's structures in DD-RSH-CAM, on the same lattice but without dispersion forces. The perfect cell's atoms moved by up to 0.01 Å, which gained 0.01 eV, and the defect's structures were given the same moves beforehand. The valence-band top and the gap of 1.57 eV are DD-RSH-CAM's by our DFT code for the crystal's own cell, whose atoms were relaxed likewise, but on a k-mesh and with its symmetry kept. That widened the gap by 0.01 eV. DD-RSH-CAM's share of exact exchange falls from 100% at short range to 9% at long range, which is the inverse of the crystal's electronic permittivity, and is half way between at 0.4 Å.", "At each structure's end our DFT code searched for a lower electronic state, with the net spin free. The atoms were held in that search, so it can miss a state that is lower only once they have moved. For the states that count it found none more than 0.03 eV lower.", "With r²SCAN+rVV10, VASP also relaxed the states that are stable or nearly so in a larger supercell, of 144 atoms whose images lie 15.3 Å apart, and corrected them likewise. That changed their energies by 0.00 eV at 0. In that cell they and the perfect crystal were last relaxed with four k-points in place of one, which by itself changed their energies by up to 0.02 eV. DD-RSH-CAM wasn't run in that cell, and its energies at those charges are given the same changes. Any other charge takes the change of the nearest one that was repeated.", "The defect is neutral at every Fermi level, with no level found in the gap. No positive state was found to be stable in the gap. No negative state was found to be stable in the gap.", "Counting from the valence-band top, the study from r²SCAN+rVV10's energies, in HSE06's gap of 1.6 eV, has no level in the gap.", "At a charge of 0, it has 7 S at 3.00 to 3.55 Å and 2 Ge at 3.24 Å, where Ge had 4 S at 2.43 to 3.37 Å and 2 Ge at 3.36 to 3.39 Å, and lies 0.5 Å off the site.", "The defect's own relaxation in DD-RSH-CAM gained 0.02 eV at +2 and 0.01 eV at 0."]}, "run_times": ["HSE06 single point, with a search for lower states, in our DFT code (64 atoms): 176 s on 8 vCPUs (AMD EPYC).", "HSE06 relaxation, with a search for lower states, in our DFT code, 3 runs (64 atoms): 109 to 722 s each on 8 vCPUs (AMD EPYC, Intel Xeon).", "HSE06 band edges of the host in our DFT code, 2 runs (16 atoms): 18 to 26 s each on 16 vCPUs (AMD EPYC).", "HSE06 relaxation of the host's own cell in our DFT code (16 atoms): 64 s on 8 vCPUs (Intel Xeon).", "DD-RSH-CAM single point, with a search for lower states, in our DFT code (64 atoms): 337 s on 8 vCPUs (AMD EPYC).", "DD-RSH-CAM relaxation, with a search for lower states, in our DFT code, 3 runs (64 atoms): 144 to 1,050 s each on 8 vCPUs (AMD EPYC, Intel Xeon).", "DD-RSH-CAM band edges of the host in our DFT code, 2 runs (16 atoms): 22 to 32 s each on 16 vCPUs (AMD EPYC).", "DD-RSH-CAM relaxation of the host's own cell in our DFT code (16 atoms): 215 s on 8 vCPUs (Intel Xeon).", "HSE06 single point of a reference in our DFT code, 2 runs (1 to 2 atoms): 9 to 16 s each on 8 vCPUs (AMD EPYC).", "r²SCAN+rVV10 single point, with a search for lower states, in our DFT code, 2 runs (64 atoms): 96 to 215 s each on 8 vCPUs (AMD EPYC, Intel Xeon).", "r²SCAN+rVV10 single point of a reference in our DFT code, 2 runs (1 to 2 atoms): 3 to 5 s each on 8 vCPUs (AMD EPYC, Intel Xeon)."]}